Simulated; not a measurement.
{"formula": "BaSrSnO4", "space_group": "Cmcm", "property": "electronic permittivity and Born charges", "method": {"name": "HSE06 perturbation theory, with the ions held, on the structure from r²SCAN", "program": "dft", "known_error": "In our tests of HSE06 on 19 crystals without moments, the electronic permittivity was typically 2% from the measured one, and at worst 35% too low."}, "notes": ["The indices and the reflectance, at normal incidence, hold well below the gap and above the vibrations, and the polarisability is by Clausius and Mossotti's relation. A single permittivity is a mean over directions, and the single index and the reflectance follow from the mean electronic permittivity. The principal indices are listed lowest first, and the birefringence is their spread.", "Tensors have x along a and y in the plane of a and b, and a Born tensor is that of the atom at its site's listed position, with a row for each direction of the field. An element's sites are numbered in the structure's order.", "The values leave out spin–orbit coupling.", "The remaining notes are on the crystal's structure and ground state.", "The gap in r²SCAN is typically 20 to 30% too narrow, by our tests."], "caution": "Some of these results are doubtful; see the notes after them.", "values": {"electronic_permittivity": 3.67, "refractive_index": 1.92, "principal_refractive_indices": [1.906, 1.906, 1.934], "birefringence": 0.028, "reflectance_below_the_gap": 0.099, "electronic_polarisability_Å3_per_formula_unit": 12.3, "electronic_permittivity_tensor": [[3.63, 0, 0], [0, 3.74, 0], [0, 0, 3.63]], "born_charges_e": [{"site": "Ba", "mean": 2.67, "tensor": [[2.5, 0, 0], [0, 2.95, 0], [0, 0, 2.54]]}, {"site": "Sr", "mean": 2.5, "tensor": [[2.43, 0, 0], [0, 2.68, 0], [0, 0, 2.4]]}, {"site": "Sn", "mean": 4.16, "tensor": [[4.38, 0, 0], [0, 3.72, 0], [0, 0, 4.37]]}, {"site": "O1", "mean": -2.28, "tensor": [[-2.17, 0, 0], [0, -2.77, 0], [0, 0, -1.91]]}, {"site": "O2", "mean": -2.33, "tensor": [[-1.89, 0, 0], [0, -2.98, 0], [0, 0, -2.14]]}, {"site": "O3", "mean": -2.35, "tensor": [[-2.63, -0.05, -0.65], [-0.12, -1.8, 0.06], [-0.65, 0.12, -2.63]]}]}, "structure": {"cell": {"a": 5.811, "b": 12.981, "c": 5.814}, "sites": [["Ba", "4c", 0, 0.1009, 0.25], ["Sr", "4c", 0, 0.3935, 0.25], ["Sn", "4c", 0, 0.7478, 0.25], ["O", "4c", 0, 0.5872, 0.25], ["O", "4c", 0, 0.9057, 0.25], ["O", "8d", 0.25, 0.25, 0]], "relaxed_in": "r²SCAN", "starting_structure": "a calculated one from the Alexandria database"}, "ground_state": {"method": "r²SCAN", "program": "dft", "energy_above_hull_meV_per_atom": 18, "magnetic_order": "none"}, "notes_on_the_results": {"notes": ["The structure's stability wasn't tested in HSE06. In r²SCAN a vibration at Γ is imaginary, at 53i cm⁻¹."]}, "run_times": {"this_property": ["HSE06 single point (14 atoms, 3×3×3 k-mesh): 11 s on 16 vCPUs (AMD EPYC).", "HSE06 DFPT permittivity and Born charges with their ground state (14 atoms, 3×3×3 k-mesh, further k-points of its own for the field's response): 62 s on 16 vCPUs (AMD EPYC).", "Together these used 19 vCPU-minutes."]}}